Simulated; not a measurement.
{"formula": "ZnInAlSe4", "space_group": "I-4", "property": "band gap", "method": {"name": "HSE06, without phonons or spin–orbit coupling, but for the values that name the coupling", "program": "dft", "known_error": "In our tests on 150 semiconductors to which it gave 1 to 4 eV, HSE06 missed the measured gap by 0.3 eV on average, and was up to about 1 eV too narrow in ionic ones."}, "notes": ["The change that spin–orbit coupling makes to the gap is from HSE06 made self-consistent with it.", "In our tests on 16 gaps under 4 eV, HSE06 with the coupling was 0.2 eV narrower than measured on average, and it can be 1 eV narrower in an ionic crystal."], "values": {"band_gap_eV": 2.55, "gap_type": "direct", "valence_top_at": "Γ", "conduction_bottom_at": "Γ", "least_direct_gap_eV": 2.55, "band_gap_with_spin_orbit_eV": 2.41, "least_direct_gap_with_spin_orbit_eV": 2.41}, "structure": {"cell": {"a": 5.557, "c": 11.404}, "sites": [["Zn", "2a", 0, 0, 0], ["In", "2c", 0, 0.5, 0.25], ["Al", "2b", 0, 0, 0.5], ["Se", "8g", 0.2195, 0.2703, 0.6249]], "relaxed_in": "r²SCAN+rVV10", "starting_structure": "a calculated one from the Open Quantum Materials Database"}, "ground_state": {"method": "r²SCAN+rVV10", "program": "dft", "energy_above_hull_meV_per_atom": 2, "band_gap_eV": 2.08, "magnetic_order": "none"}, "run_times": {"this_property": ["HSE06 single point (7 atoms, 4×4×4 k-mesh): 14 s on 16 vCPUs (AMD EPYC).", "r²SCAN+SOC single point with band energies (7 atoms, 32 k-points, with a search for the band edges over many further k-points): 16 s on 16 vCPUs (AMD EPYC).", "HSE06+SOC single point (7 atoms, 4×4×4 k-mesh): 1.7 min on 16 vCPUs (AMD EPYC).", "r²SCAN single point, 2 runs (7 atoms): 6 s (4×4×4 k-mesh) and 15 s (245 k-points) on 4 vCPUs (AMD EPYC).", "r²SCAN single point with band energies, 2 runs (7 atoms, 4×4×4 k-mesh): 8 s (bands at 3 k-points) and 15 s (bands at 49 k-points) on 4 vCPUs (AMD EPYC).", "Together these used 38 vCPU-minutes."]}}